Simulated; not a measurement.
{"formula": "CaMnSn", "space_group": "P4/nmm", "property": "Bader charges", "method": {"name": "r²SCAN, with Bader's analysis of the density", "program": "our DFT code", "known_error": "In our tests on over 100 crystals, our DFT code's and VASP's mean charges of an element differed by 0.01 e in the median, and by about 0.3 e at most, in perchlorates, where our DFT code's match a calculation with all the electrons."}, "notes": ["A Bader charge is not an oxidation state: in a salt it's usually smaller, and in an alloy it also counts how the atoms share the space.", "Our own script averages the atoms' charges, and gives any maximum of the density on a bond between two like atoms of a non-metal or metalloid to those atoms.", "The values leave out spin–orbit coupling.", "The remaining notes are on the crystal's structure and ground state.", "The ground state's two gaps alone don't show whether spin–orbit coupling has inverted the bands.", "r²SCAN can choose the wrong magnetic order, or give one to a crystal that really has none."], "caution": "The crystal's structure or ground state is in some doubt; see the notes after the results.", "structure": {"origin_choice": 2, "cell": {"a": 4.507, "c": 7.428}, "sites": [["Ca", "2c", 0.25, 0.25, 0.3267], ["Mn", "2a", 0.75, 0.25, 0], ["Sn", "2c", 0.25, 0.25, 0.7737]], "relaxed_in": "r²SCAN", "starting_structure": "a measured one from the Crystallography Open Database"}, "values": {"mean_charges_e": {"Ca": 1.38, "Mn": 0.3, "Sn": -1.68}, "mean_basin_volumes_Å3": {"Ca": 15.7, "Mn": 17.6, "Sn": 42.2}}, "ground_state": {"method": "r²SCAN", "program": "our DFT code", "energy_above_hull_meV_per_atom": 0, "magnetic_order": "antiferromagnetic"}, "notes_on_the_results": {"notes": ["The remaining notes are on the crystal's structure and ground state.", "Calculated moments can open a gap as narrow as this crystal's in one that is really a metal, as r²SCAN's do in TaSe₂, though a real gap may also be wider."]}, "run_times": {"this_property": ["Our DFT code, r²SCAN single point with Bader charges (12 atoms, 128 k-points, spin-polarised): 30 s on 4 vCPUs (AMD EPYC)."]}}